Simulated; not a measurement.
{"formula": "LaTa7O19", "space_group": "P-6c2", "property": "second-order optical susceptibility", "method": {"name": "r²SCAN perturbation theory to third order, for the electrons at low frequency with the ions held", "program": "The DFT code, with our own scripts for the figures over directions", "known_error": "In our tests on 17 crystals with gaps over 1.5 eV in r²SCAN, a main entry was typically 15% from the one measured with infrared light and at worst 3 times it, in NaNO₂, and small entries were far rougher."}, "notes": ["The response has local fields but no excitons, and keeps r²SCAN's own gap, which is about 3.7 eV on its k-mesh, though a mesh can miss the band edges.", "d is half of χ⁽²⁾, in Voigt's notation with x along a and z along c. Symmetry, and Kleinman's at low frequency, gives the entries that aren't listed, and all change sign in the inverted crystal.", "A powder's d is Kurtz and Perry's root mean square over orientations, which ignores phase matching. The largest d is a size, without its sign.", "Miller's ratio is the powder's d over the cube of the mean linear susceptibility.", "A direction in square brackets is a lattice vector's.", "The values leave out spin–orbit coupling.", "The remaining notes are on the crystal's structure and ground state.", "In a wide-gap oxide of Ti, V, Nb, Ta, Mo or W, the gap in r²SCAN is typically 0 to 15% below the measured edge of absorption, by our tests.", "With spin–orbit coupling a gap in r²SCAN is usually too narrow, so it needn't be nearer the real one than the gap without."], "caution": "The crystal's structure or ground state is in some doubt; see the notes after the results.", "values": {"powder_d_pm_per_V": 0.3, "largest_d_with_pump_and_harmonic_polarised_alike_pm_per_V": 0.44, "light_polarised_for_that_d": "along [1 −1 0]", "d_pm_per_V": {"d22": -0.44}, "refractive_indices_for_light_polarised": {"across c": 2.24, "along c": 2.31}, "miller_ratio_pm_per_V": 0.004}, "structure": {"cell": {"a": 6.243, "c": 20.029}, "sites": [["La", "2a", 0, 0, 0], ["Ta", "2c", "1/3", "2/3", 0], ["Ta", "12l", 0.0265, 0.3351, 0.1563], ["O", "4g", 0, 0, 0.1327], ["O", "4h", "1/3", "2/3", 0.1681], ["O", "6k", 0.0425, 0.2905, 0.25], ["O", "12l", 0.0977, 0.3888, 0.0575], ["O", "12l", 0.4206, 0.0877, 0.6538]], "relaxed_in": "r²SCAN", "starting_structure": "a calculated one from the Materials Project"}, "ground_state": {"method": "r²SCAN", "program": "dft", "energy_above_hull_meV_per_atom": 0, "magnetic_order": "none"}, "notes_on_the_results": {"notes": ["The remaining notes are on the crystal's structure and ground state.", "The ground state's band edges weren't searched for again with spin–orbit coupling, so its gap with that may be too wide."]}, "run_times": {"this_property": ["r²SCAN DFPT Raman tensors and χ⁽²⁾ with their ground state (54 atoms, 9 k-points, further k-points of its own for the field's response): 10 min on 16 vCPUs (AMD EPYC)."]}}